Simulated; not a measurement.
{"formula": "Y2Cu4ZnSi3", "space_group": "P-4m2", "property": "band gap", "method": {"name": "HSE06, without phonons or spin–orbit coupling", "program": "dft", "known_error": "In our tests HSE06 closed several narrow gaps, of up to 0.3 eV, and an optical one of 0.75 eV. A zero can also be false where the real crystal has a lower symmetry."}, "structure": {"cell": {"a": 3.98, "c": 9.946}, "sites": [["Y", "2g", 0, 0.5, 0.2445], ["Cu", "1a", 0, 0, 0], ["Cu", "1b", 0.5, 0.5, 0], ["Cu", "2g", 0, 0.5, 0.6365], ["Zn", "1c", 0.5, 0.5, 0.5], ["Si", "1d", 0, 0, 0.5], ["Si", "2g", 0, 0.5, 0.8678]], "relaxed_in": "r²SCAN", "starting_structure": "a calculated one from the Alexandria database"}, "values": {"band_gap_eV": 0.0}, "ground_state": {"method": "r²SCAN", "program": "dft", "energy_above_hull_meV_per_atom": 9, "band_gap_eV": 0.0, "magnetic_order": "none"}, "run_times": {"this_property": ["HSE06 single point with band energies (10 atoms, 147 k-points, bands at 9 k-points): 34 s on 16 vCPUs (AMD EPYC)."]}}